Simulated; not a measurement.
{"formula": "W2(HPO4)3(PO4)", "space_group": "P1", "property": "effective masses", "method": {"name": "r²SCAN+U without spin–orbit coupling or phonons, as the bare bands' conductivity masses, averaged over each edge's carriers at 300 K", "program": "The DFT code and BoltzTraP2 26.3.1"}, "notes": ["A carrier's mass is the harmonic mean over directions.", "The distance to the next band is the least at one k-point, among the states within 0.1 eV of the edge.", "A density-of-states mass is that of one band with both spins which would hold as many carriers.", "Spin–orbit coupling on its heavy atoms can change the masses markedly.", "The moments are held in their order, which a real crystal may have lost at 300 K. Another order, even of nearly the same energy, can halve or double a heavy mass.", "Values are capped at 50 mₑ. A heavier mass is only rough, and the interpolation's noise can make it far too light.", "These masses can depend strongly on the U, and with the same U two codes differed by a quarter in one of our tests. Real carriers in such a crystal may hop as small polarons, which are left out.", "Coordinates of k are in the reciprocal axes of the conventional cell.", "The remaining notes are on the crystal's structure and ground state.", "The gap in r²SCAN+U may be too narrow, but a U on Mo or W can also open a gap in a crystal that is really a metal.", "The magnetic orders were compared without spin–orbit coupling, which is strong on W, and can change which is lowest.", "r²SCAN+U can choose the wrong magnetic order, or give one to a crystal that really has none."], "caution": "Some of these results are doubtful; see the notes after them.", "values": {"electron_mass_mₑ": 2.9, "electron_masses_by_direction_mₑ": {"along a": 0.98, "at 21° from [011]": "over 50", "at 14° from [01−1]": "over 50"}, "electron_density_of_states_mass_mₑ": 5.6, "effective_density_of_conduction_states_at_300_K_per_cm3": 3.3e+20, "conduction_bottom_at": "zone-boundary point k = (0, 0, 0.5)", "distance_to_the_next_conduction_band_of_its_spin_eV": 0.23, "distance_to_the_conduction_bottom_of_the_other_spin_eV": 0.55, "hole_mass_mₑ": 10, "hole_masses_by_direction_mₑ": {"at 13° from [110]": 4.9, "at 13° from [101]": 17, "at 13° from [1−1−1]": 34}, "hole_density_of_states_mass_mₑ": 7.4, "effective_density_of_valence_states_at_300_K_per_cm3": 5.1e+20, "valence_top_at": "near k = (0.33, 0.05, 0.03)", "distance_to_the_next_valence_band_of_its_spin_eV": 0.09, "distance_to_the_valence_top_of_the_other_spin_eV": 1.87}, "structure": {"cell": {"a": 4.977, "b": 7.279, "c": 8.178, "alpha": 90.31, "beta": 90.47, "gamma": 104.61}, "sites": [["W", "1a", 0, 0, 0], ["W", "1a", 0.4989, 0.4958, 0.5037], ["H", "1a", 0.1426, 0.4309, 0.8944], ["H", "1a", 0.4541, 0.9839, 0.4886], ["H", "1a", 0.855, 0.5678, 0.1059], ["P", "1a", 0.1122, 0.7663, 0.3516], ["P", "1a", 0.3759, 0.7292, 0.8466], ["P", "1a", 0.6242, 0.2698, 0.1555], ["P", "1a", 0.8811, 0.2244, 0.6497], ["O", "1a", 0.0203, 0.7944, 0.1774], ["O", "1a", 0.1602, 0.3238, 0.5555], ["O", "1a", 0.1785, 0.8598, 0.8386], ["O", "1a", 0.2539, 0.5485, 0.9465], ["O", "1a", 0.2607, 0.9541, 0.4316], ["O", "1a", 0.2914, 0.6225, 0.3462], ["O", "1a", 0.3624, 0.1674, 0.0653], ["O", "1a", 0.4303, 0.6748, 0.6715], ["O", "1a", 0.5714, 0.3234, 0.3309], ["O", "1a", 0.6376, 0.8304, 0.9378], ["O", "1a", 0.7281, 0.0461, 0.5688], ["O", "1a", 0.7177, 0.381, 0.6576], ["O", "1a", 0.7417, 0.4508, 0.0549], ["O", "1a", 0.8234, 0.1405, 0.1622], ["O", "1a", 0.8423, 0.6745, 0.4478], ["O", "1a", 0.9816, 0.2063, 0.8256]], "relaxed_in": "r²SCAN+U (U = 3 eV on W)", "starting_structure": "a calculated one from the Alexandria database"}, "ground_state": {"method": "r²SCAN+U", "program": "dft", "energy_above_hull_meV_per_atom": 23, "magnetic_order": "ferromagnetic"}, "notes_on_the_results": {"notes": ["Electrons, whose edge lies at the zone-boundary point k = (0, 0, 0.5): 0.98 mₑ along a, 150 at 21° from [011] and 290 at 14° from [01−1], with a harmonic mean of 2.90. Their density-of-states mass, that of one band with both spins which would hold as many carriers as all their valleys do, is 5.55 mₑ. At the edge's own wavevector, the next band of its spin lies 0.39 eV higher. Among the states within 0.1 eV of the edge, that vertical distance falls to about 0.23 eV. The other spin's edge lies about 0.55 eV higher.", "HSE06 puts the valence top at zone-boundary point k = (0.5, 0, 0), so the holes' masses may differ from these."], "on_the_method": {"known_error": "We have no test on magnets or on bands as narrow as its holes', whose masses depend strongly on the functional and the U, and whose real carriers often hop as small polarons."}}, "run_times": {"this_property": ["r²SCAN+U single point with band energies, 6 runs (25 atoms, 192 k-points, spin-polarised): from 65 s (bands at 106 k-points) to 5.3 min (bands at 308 k-points) on 16 vCPUs, summing to 16 min.", "BoltzTraP2, band interpolation and Boltzmann transport (25 atoms, 5 bands, 641 irreducible k-points): 8 s on 4 vCPUs (AMD EPYC).", "Together these used 4.4 vCPU-hours."]}}